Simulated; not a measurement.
{"material": "amorphous SiO₂/largely crystalline HfO₂ with an oxide layer of 50% Ga and 50% Zr", "family": "dipole layers between amorphous silica and largely crystalline hafnia", "design": {"dopant": "Zr", "codopant": "Ga", "share": 50}, "added_cations_1e14_per_cm2": {"Ga": 3.63, "Zr": 3.63}, "method": "Learned potentials made this structure. NEP89 quenched the two films, and PET-MAD relaxed them, and then, with every mass set to 25 u, melted the middle of the stack at 5000 K, held it at 3200 K for 4.5 ps, cooled it to 1400 K in 9 ps and then to 100 K, and relaxed it. r²SCAN at 500 eV (PAW, Γ point, dipole correction) then relaxed it for up to 12 steps, towards 0.12 eV/Å. Atoms tagged 0 stayed where the potentials put them, and those tagged 2 moved as one body. The undoped stacks' and crystalline oxides' values were calculated beforehand in the DFT code, with the same PAW files. A threshold shift is the vacuum step of a blank, which is the same stack with a layer of HfO₂, less this stack's.", "check_against_measurements": "This method missed its check: for six elements, differences between mean shifts were 0.32 V off, where 0.25 was allowed and predicting no change gives 0.44. That supports a large change's direction, and not its size. The other quantities are unchecked. No measured shift was compared for Ga. No measured shift was compared for Zr.", "limits": "There is no silicon channel, gate metal or fixed charge, and the layer was put at the interface by hand. The potentials have no explicit long-range electrostatics. PET-MAD's energies favour large dipoles more than r²SCAN's do, so it probably exaggerates differences between layers. The slab's free faces can set its gap. The melt's height is fixed by an assumed volume for each oxide, which the added thickness mostly repeats.", "note": "This is one small glass. Its step scatters from glass to glass by 0.6 to 1.2 V, depending on the layer, so only the mean of many is a prediction. A state's shares are as the DFT code divides it among the atoms, and another division would give other shares.", "zero_of_the_shifts": "The blank only adds HfO₂ to HfO₂, which should shift nothing, yet its vacuum step lies 0.26 ± 0.05 V from that of the stack with no layer, for an unknown cause. So the zero of these shifts is unsure by about that much, and those from the blank were mostly more negative than the measured ones.", "threshold_shift_of_all_cells_V": {"mean": 0.006, "standard_error": 0.062, "cells": 125, "mean_from_the_stack_with_no_layer": 0.278}, "r2SCAN": {"vacuum_step_hafnia_less_silica_eV": -1.013, "slab_gap_eV": 4.173, "highest_filled_state_shares": {"O": 0.96, "Si": 0.0, "Hf": 0.04, "Ga": 0.0, "Zr": 0.0}, "lowest_empty_state_shares": {"O": 0.41, "Si": 0.03, "Hf": 0.15, "Ga": 0.09, "Zr": 0.32}, "threshold_shift_V": -0.326, "largest_force_left_eV_per_angstrom": 0.052, "dopants": {"Ga": {"effective_coordination_number": 3.85, "oxygen_bond_angstrom": 1.86, "share_of_its_oxygens_on_Si": 0.33, "share_of_its_oxygens_on_Hf": 0.53}, "Zr": {"effective_coordination_number": 5.33, "oxygen_bond_angstrom": 2.092, "share_of_its_oxygens_on_Si": 0.38, "share_of_its_oxygens_on_Hf": 0.57}}, "Si_O_Si_bridges": 42, "oxygens_on_one_Si": 12, "O_O_bonds": 0}, "structure_from_the_learned_potentials": {"cell_angstrom": [10.5, 10.5, 29.0], "elements": "O Si O O O O Si O O O Si O O O Si O O Si O Si O Si O O O Si O Si Si O Si Si O O O O Si O O O O O Si O O O O O Si Si Si Si O O O O O O O O Si O O Si Si Si O O Si O Si O Hf O O O Hf Hf Hf O O O Hf Hf O O O Hf Hf O O Hf O O O O Hf O O Hf Hf Hf O O O O O O Hf O Hf O O O O O Hf O Hf Hf O Hf O Hf O O O O O O Hf O Hf O O O O O Hf Hf O O O O Ga O O Zr O O O Zr O O O O O Zr O Zr Ga O Ga O Ga O", "tags": "1010111101100101101110101000101111011100001000010010101001000001011011002222222111221221121211111221122211222111212121212121212122112212121112111111111111111111111111", "positions_angstrom": [[8.442, 8.906, 12.962], [9.276, 6.598, 8.884], [1.32, 9.58, 10.244], [2.996, 5.014, 5.167], [5.128, 1.495, 10.286], [6.991, 7.654, 11.063], [9.329, 5.221, 14.719], [9.255, 9.287, 10.544], [1.563, 6.036, 6.898], [9.14, 6.13, 10.446], [10.49, 10.342, 10.666], [9.256, 2.443, 7.452], [2.486, 1.594, 8.892], [6.931, 10.224, 10.946], [8.118, 1.306, 7.341], [6.452, 3.321, 13.843], [3.08, 7.848, 10.914], [5.619, 5.34, 8.438], [3.379, 0.034, 11.549], [2.903, 9.406, 10.437], [8.763, 10.155, 15.884], [3.418, 9.474, 7.421], [0.276, 5.641, 15.348], [8.483, 7.932, 8.366], [5.414, 1.121, 12.89], [4.455, 5.193, 5.87], [5.246, 6.572, 5.508], [1.819, 4.564, 6.235], [6.788, 2.029, 12.944], [4.248, 5.209, 7.528], [4.308, 1.359, 11.689], [1.141, 2.276, 9.564], [8.104, 5.494, 15.731], [9.201, 6.07, 13.27], [0.328, 7.123, 8.831], [0.741, 7.435, 12.134], [7.874, 8.982, 11.364], [1.386, 2.85, 11.066], [0.644, 3.569, 8.739], [4.739, 2.2, 7.584], [10.146, 8.079, 6.457], [4.772, 8.794, 6.846], [6.163, 6.252, 11.396], [6.522, 4.073, 7.919], [7.016, 1.912, 6.307], [3.622, 9.763, 9.024], [6.17, 6.789, 7.966], [9.542, 3.831, 11.916], [5.922, 2.996, 6.828], [5.887, 7.631, 6.593], [6.722, 1.192, 10.253], [8.675, 8.676, 6.94], [0.001, 0.449, 12.162], [8.685, 10.321, 6.989], [10.45, 1.16, 9.679], [0.257, 4.085, 6.132], [2.465, 3.141, 6.756], [6.966, 10.257, 18.478], [2.119, 8.528, 7.274], [7.323, 1.287, 8.756], [10.026, 3.853, 7.585], [3.101, 0.407, 6.688], [5.366, 3.873, 5.568], [2.302, 6.984, 12.106], [0.922, 7.451, 7.337], [8.839, 5.247, 11.77], [7.249, 5.125, 11.818], [9.201, 5.213, 7.986], [2.274, 3.69, 12.168], [5.472, 5.571, 10.048], [3.167, 1.871, 7.436], [7.318, 8.254, 6.103], [9.73, 2.41, 22.303], [8.375, 9.413, 23.764], [3.124, 5.909, 23.773], [8.374, 5.909, 23.765], [9.742, 5.908, 22.296], [7.073, 4.157, 23.402], [9.742, 9.411, 22.295], [9.953, 5.897, 20.162], [4.696, 2.429, 20.167], [2.565, 4.084, 16.541], [1.828, 7.659, 23.403], [7.08, 7.66, 23.395], [3.693, 9.706, 16.096], [8.316, 0.673, 21.813], [5.925, 2.412, 23.831], [0.882, 7.182, 16.578], [9.149, 7.617, 19.485], [3.066, 4.152, 21.822], [6.051, 8.712, 14.505], [1.82, 0.661, 23.41], [4.954, 5.765, 20.161], [2.866, 6.983, 16.02], [7.244, 7.703, 19.187], [10.218, 2.503, 20.112], [5.456, 7.631, 19.754], [0.672, 2.41, 23.833], [5.595, 4.157, 22.018], [6.032, 4.006, 19.626], [3.491, 5.73, 17.386], [4.49, 5.91, 22.301], [0.346, 4.157, 22.02], [5.934, 5.915, 23.823], [4.819, 4.044, 17.953], [7.077, 2.22, 19.176], [3.079, 7.662, 21.819], [5.594, 0.664, 22.019], [4.478, 2.411, 22.31], [1.621, 5.994, 18.163], [0.346, 0.667, 19.636], [2.2, 0.501, 19.071], [5.936, 9.408, 23.825], [4.132, 7.651, 18.25], [5.605, 7.661, 22.007], [9.867, 0.724, 17.862], [7.073, 0.662, 23.402], [4.528, 0.772, 18.025], [4.49, 9.411, 22.303], [0.225, 10.402, 16.114], [3.116, 2.412, 23.791], [3.208, 2.468, 17.877], [8.317, 4.151, 21.814], [0.463, 4.311, 19.323], [0.683, 5.913, 23.827], [4.383, 2.352, 15.879], [3.124, 9.413, 23.775], [7.516, 4.983, 18.786], [0.346, 0.664, 22.02], [3.065, 0.673, 21.824], [5.797, 3.739, 15.65], [7.379, 3.034, 16.68], [1.822, 4.157, 23.409], [8.367, 2.412, 23.782], [3.652, 2.807, 12.089], [0.357, 7.66, 22.01], [1.366, 9.114, 17.35], [8.33, 7.662, 21.809], [5.782, 0.763, 19.736], [3.232, 9.523, 18.021], [9.931, 9.413, 20.122], [0.682, 9.407, 23.826], [0.217, 8.547, 15.002], [2.197, 3.477, 19.197], [4.814, 0.574, 15.988], [4.68, 9.48, 20.124], [5.034, 5.606, 15.699], [9.984, 2.17, 13.022], [1.474, 3.346, 13.561], [10.15, 3.911, 17.501], [8.049, 1.166, 13.547], [7.846, 1.039, 17.349], [7.293, 2.253, 11.378], [1.691, 1.678, 16.746], [9.526, 3.616, 14.601], [2.968, 7.49, 13.476], [5.252, 6.47, 12.694], [0.95, 3.281, 15.66], [0.215, 1.399, 14.788], [4.667, 7.298, 14.446], [7.47, 9.924, 14.521], [6.561, 0.653, 15.72], [8.381, 4.508, 17.297], [9.72, 7.365, 17.676], [10.078, 7.989, 13.372], [2.418, 5.305, 11.92]]}, "structure_after_r2SCAN": {"cell_angstrom": [10.5, 10.5, 29.0], "elements": "O Si O O O O Si O O O Si O O O Si O O Si O Si O Si O O O Si O Si Si O Si Si O O O O Si O O O O O Si O O O O O Si Si Si Si O O O O O O O O Si O O Si Si Si O O Si O Si O Hf O O O Hf Hf Hf O O O Hf Hf O O O Hf Hf O O Hf O O O O Hf O O Hf Hf Hf O O O O O O Hf O Hf O O O O O Hf O Hf Hf O Hf O Hf O O O O O O Hf O Hf O O O O O Hf Hf O O O O Ga O O Zr O O O Zr O O O O O Zr O Zr Ga O Ga O Ga O", "tags": "1010111101100101101110101000101111011100001000010010101001000001011011002222222111221221121211111221122211222111212121212121212122112212121112111111111111111111111111", "positions_angstrom": [[8.5, 8.815, 12.826], [9.276, 6.598, 8.884], [1.323, 9.525, 10.162], [2.996, 5.014, 5.167], [5.091, 1.364, 10.226], [6.956, 7.623, 10.98], [9.398, 5.147, 14.565], [9.25, 9.247, 10.426], [1.563, 6.036, 6.898], [9.106, 6.153, 10.422], [10.492, 10.281, 10.583], [9.256, 2.443, 7.452], [2.486, 1.594, 8.892], [6.947, 10.183, 10.904], [8.118, 1.306, 7.341], [6.514, 3.288, 13.725], [3.121, 7.796, 10.805], [5.619, 5.34, 8.438], [3.347, -0.028, 11.553], [2.899, 9.362, 10.41], [8.896, 10.05, 15.638], [3.418, 9.474, 7.421], [0.356, 5.566, 15.148], [8.483, 7.932, 8.366], [5.425, 1.066, 12.843], [4.455, 5.193, 5.87], [5.246, 6.572, 5.508], [1.819, 4.564, 6.235], [6.813, 1.985, 12.855], [4.248, 5.209, 7.528], [4.305, 1.283, 11.644], [1.122, 2.247, 9.533], [8.178, 5.419, 15.573], [9.238, 6.006, 13.141], [0.328, 7.123, 8.831], [0.773, 7.31, 11.943], [7.881, 8.922, 11.261], [1.361, 2.778, 11.05], [0.644, 3.569, 8.739], [4.739, 2.2, 7.584], [10.146, 8.079, 6.457], [4.772, 8.794, 6.846], [6.14, 6.228, 11.364], [6.522, 4.073, 7.919], [7.016, 1.912, 6.307], [3.622, 9.763, 9.024], [6.17, 6.789, 7.966], [9.51, 3.772, 11.752], [5.922, 2.996, 6.828], [5.887, 7.631, 6.593], [6.689, 1.138, 10.214], [8.675, 8.676, 6.94], [0.027, 0.339, 12.087], [8.685, 10.321, 6.989], [10.443, 1.121, 9.62], [0.257, 4.085, 6.132], [2.465, 3.141, 6.756], [7.178, 10.169, 18.244], [2.119, 8.528, 7.274], [7.323, 1.287, 8.756], [10.026, 3.853, 7.585], [3.101, 0.407, 6.688], [5.366, 3.873, 5.568], [2.347, 6.914, 11.981], [0.922, 7.451, 7.337], [8.813, 5.195, 11.687], [7.229, 5.1, 11.765], [9.201, 5.213, 7.986], [2.326, 3.655, 12.07], [5.435, 5.544, 10.03], [3.167, 1.871, 7.436], [7.318, 8.254, 6.103], [9.812, 2.313, 21.928], [8.458, 9.317, 23.389], [3.207, 5.813, 23.399], [8.457, 5.812, 23.39], [9.825, 5.812, 21.922], [7.156, 4.06, 23.028], [9.825, 9.314, 21.92], [10.029, 5.822, 19.814], [4.766, 2.312, 19.798], [2.688, 3.996, 16.305], [1.91, 7.562, 23.029], [7.162, 7.563, 23.02], [3.836, 9.564, 15.735], [8.399, 0.577, 21.439], [6.008, 2.315, 23.457], [0.994, 7.099, 16.339], [9.208, 7.543, 19.152], [3.149, 4.055, 21.448], [6.128, 8.651, 14.324], [1.903, 0.565, 23.036], [4.993, 5.667, 19.773], [2.959, 6.865, 15.836], [7.315, 7.597, 18.774], [10.356, 2.393, 19.781], [5.563, 7.531, 19.407], [0.755, 2.313, 23.458], [5.678, 4.061, 21.644], [6.149, 3.896, 19.354], [3.59, 5.601, 17.216], [4.573, 5.813, 21.926], [0.429, 4.06, 21.646], [6.017, 5.818, 23.448], [4.977, 3.92, 17.648], [7.177, 2.14, 18.903], [3.161, 7.565, 21.444], [5.677, 0.567, 21.644], [4.561, 2.314, 21.935], [1.698, 5.905, 17.944], [0.496, 0.566, 19.314], [2.357, 0.44, 18.747], [6.018, 9.312, 23.45], [4.242, 7.582, 17.926], [5.688, 7.565, 21.632], [10.02, 0.67, 17.557], [7.156, 0.566, 23.027], [4.687, 0.629, 17.672], [4.572, 9.315, 21.928], [0.356, 10.315, 15.834], [3.199, 2.316, 23.417], [3.358, 2.335, 17.614], [8.4, 4.054, 21.44], [0.62, 4.238, 19.078], [0.766, 5.817, 23.453], [4.5, 2.27, 15.62], [3.206, 9.316, 23.4], [7.61, 4.905, 18.554], [0.429, 0.567, 21.645], [3.148, 0.577, 21.449], [5.877, 3.721, 15.534], [7.507, 2.945, 16.452], [1.904, 4.06, 23.035], [8.449, 2.315, 23.408], [3.681, 2.753, 11.975], [0.44, 7.564, 21.636], [1.494, 9.036, 17.079], [8.412, 7.565, 21.435], [5.903, 0.653, 19.4], [3.369, 9.433, 17.678], [10.04, 9.321, 19.768], [0.765, 9.31, 23.451], [0.35, 8.469, 14.76], [2.353, 3.422, 18.882], [4.914, 0.487, 15.603], [4.792, 9.379, 19.776], [5.117, 5.587, 15.559], [10.023, 2.126, 12.854], [1.548, 3.356, 13.458], [10.273, 3.816, 17.277], [8.117, 1.128, 13.353], [7.994, 0.959, 17.074], [7.22, 2.251, 11.279], [1.861, 1.558, 16.444], [9.586, 3.546, 14.429], [2.947, 7.464, 13.357], [5.218, 6.443, 12.638], [1.039, 3.196, 15.49], [0.274, 1.359, 14.583], [4.648, 7.318, 14.384], [7.567, 9.805, 14.342], [6.684, 0.558, 15.498], [8.503, 4.4, 17.097], [9.806, 7.32, 17.363], [10.142, 7.9, 13.179], [2.492, 5.247, 11.767]]}, "run_times": ["melt and quench of 2 cells with the learned potential PET-MAD, 64 runs (166 atoms): 2,154 to 4,766 s each on 4 vCPUs (AMD EPYC, Intel Xeon).", "r²SCAN relaxation, 128 runs (166 atoms): 99 to 749 s each on 16 vCPUs (AMD EPYC, Intel Xeon).", "HSE06 single point, 4 runs (166 atoms): 464 to 892 s each on 16 vCPUs (AMD EPYC, Intel Xeon)."]}